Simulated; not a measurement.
{"formula": "Cu6InSn", "space_group": "P-6m2", "property": "relaxed structure and formation energy", "method": {"name": "r²SCAN", "program": "dft", "known_error": "On alloys and other crystals with few anions or none in our tests, it missed measured formation enthalpies by 0.05 eV per atom and volumes by 1.5% on average. Its competing phases and elements may have used any of our builds. Put on one zero, their energies agreed within 0.13 meV per atom in nine of ten, but about one magnetic run in fifty ended in another state."}, "notes": ["A learned potential took the relaxation's first steps, and DFT finished it. No distortion of lower symmetry was looked for, except any that an order of spins or orbitals brings, so the crystal may be unstable against one.", "The values with spin–orbit coupling rest on a further run, with no atom moved. All the others leave it out.", "The hull is built from a list of measured and predicted phases of these elements, in the same method. Most of those were relaxed by a learned potential and then loosely by DFT, which in a few left the potential's cell as it was.", "In our tests the cohesive energies of 22 transition metals missed by 0.4 eV per atom on average, and a compound carries its elements' errors in proportion.", "The states at the Fermi level are averaged over about 0.1 eV.", "A label such as Cu1 counts that element's sites, in the structure's order.", "The formation energy is relative to fcc Cu, tetragonal In and grey Sn.", "Our list of phases has no other structure of this formula, so none was compared.", "r²SCAN puts grey tin, the reference for Sn, about 0.1 eV per atom too far below white tin, the metal (against the real difference in Mehl et al., arXiv:2010.07168). So a metal's formation energy can be about 0.1 eV too high for each Sn atom, as our fit to measured intermetallics also finds, with a wide scatter. That changes its energy above the hull only where elemental Sn is a competing phase."], "values": {"formation_energy_eV_per_atom": 0.009, "energy_above_hull_meV_per_atom": 25, "cohesive_energy_eV_per_atom": 3.62, "band_gap_eV": 0.0, "states_at_fermi_level_per_eV_per_atom": 0.29, "unenhanced_sommerfeld_coefficient_mJ_per_K2_per_mol_of_atoms": 0.69, "density_g_per_cm3": 9.16, "volume_Å3_per_atom": 13.94, "magnetic_order": "none", "formation_energy_with_spin_orbit_eV_per_atom": 0.01, "band_gap_with_spin_orbit_eV": 0.0, "states_at_fermi_level_with_spin_orbit_per_eV_per_atom": 0.29, "dimensions_of_bonding": 3, "is_polar": false, "nearest_neighbours_Å": {"Cu–Cu": 2.56, "Cu–In": 2.73, "Cu–Sn": 2.73}, "neighbours": {"Cu1": "8 Cu (2 at 2.56, 4 at 2.60 and 2 at 2.92 Å), 2 Sn at 2.73 Å and 2 In at 2.74 Å [anticuboctahedron]", "Cu2": "8 Cu (2 at 2.56, 4 at 2.60 and 2 at 2.92 Å), 2 In at 2.73 Å and 2 Sn at 2.74 Å [anticuboctahedron]", "In": "12 Cu (6 at 2.73 and 6 at 2.74 Å) [anticuboctahedron]", "Sn": "12 Cu (6 at 2.73 and 6 at 2.74 Å) [anticuboctahedron]"}, "shortest_distances_of_other_pairs_Å": {"In–Sn": 3.82}, "lowest_mixture_of_other_formulas": [{"formula": "Cu", "share_of_atoms": 0.458}, {"formula": "Cu7In3", "space_group": "P-1", "share_of_atoms": 0.417, "formation_energy_eV_per_atom": -0.038, "structure_is_from": "the Materials Project"}, {"formula": "Sn", "share_of_atoms": 0.125}], "energy_above_that_mixture_meV_per_atom": 25}, "structure": {"cell": {"a": 5.484, "c": 4.281}, "sites": [["Cu", "3j", 0.5109, 0.4891, 0], ["Cu", "3k", 0.8224, 0.1776, 0.5], ["In", "1a", 0, 0, 0], ["Sn", "1d", "1/3", "2/3", 0.5]], "relaxed_in": "r²SCAN", "before_relaxation": {"source": "a calculated one from the Alexandria database", "space_group": "P-6m2", "cell": {"a": 5.612, "c": 4.265}, "sites": [["Cu", "3j", 0.512, 0.488, 0], ["Cu", "3k", 0.8217, 0.1783, 0.5], ["In", "1a", 0, 0, 0], ["Sn", "1d", "1/3", "2/3", 0.5]]}}, "notes_on_the_results": {"notes": ["The relaxed crystal is itself among the listed phases, one from Alexandria.", "No lower state came from starting with parallel spins."]}, "run_times": {"relaxation_and_ground_state": ["The learned potential PET-MAD, first guess at the structure, which DFT may not use (8 atoms): 9 s on 4 vCPUs (Intel Xeon).", "r²SCAN single point, 5 runs (8 atoms): from 8 s (392 k-points, light settings) to 16 s (972 k-points) on 4 vCPUs (AMD EPYC), summing to 62 s.", "r²SCAN relaxation (8 atoms, 441 k-points, 4 steps): 13 s on 4 vCPUs (AMD EPYC).", "r²SCAN relaxation (8 atoms, 972 k-points, 5 steps): 23 s on 16 vCPUs (Intel Xeon).", "r²SCAN single point with band energies (8 atoms, 441 k-points, bands at 166 k-points): 23 s on 4 vCPUs (AMD EPYC).", "r²SCAN single point with density of states (8 atoms, 189 k-points, 1,512-point k-mesh for the density of states): 14 s on 4 vCPUs (AMD EPYC).", "r²SCAN+SOC single point with density of states (8 atoms, 189 k-points, 1,512-point k-mesh for the density of states): 35 s on 16 vCPUs (Intel Xeon).", "Together these used 24 vCPU-minutes."]}}